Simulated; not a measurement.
{"formula": "La8Co3Rh2", "space_group": "C2/m", "property": "relaxed structure and formation energy", "method": {"name": "r²SCAN", "program": "dft", "known_error": "On alloys and other crystals with few anions or none in our tests, it missed measured formation enthalpies by 0.05 eV per atom and volumes by 1.5% on average. Its competing phases and elements may have used any of our builds. Put on one zero, their energies agreed within 0.13 meV per atom in nine of ten, but about one magnetic run in fifty ended in another state."}, "notes": ["A learned potential took the relaxation's first steps, and DFT finished it. No distortion of lower symmetry was looked for, except any that an order of spins or orbitals brings, so the crystal may be unstable against one.", "The hull is built from a list of measured and predicted phases of these elements, in the same method. Most of those were relaxed by a learned potential and then loosely by DFT, which in a few left the potential's cell as it was.", "In our tests the cohesive energies of 22 transition metals missed by 0.4 eV per atom on average, and a compound carries its elements' errors in proportion.", "The states at the Fermi level are averaged over about 0.1 eV.", "A label such as La1 counts that element's sites, in the structure's order.", "The formation energy is relative to double hcp La, ferromagnetic fcc Co (lower in r²SCAN than its usual form) and fcc Rh.", "Our list of phases has no other structure of this formula, so none was compared.", "r²SCAN puts the magnetic metals Cr, Fe and Co too low in energy beside many of their compounds, so one that has been made can seem unstable, most of all where that element is among its competing phases. In our tests, the formation energies of CoSb, Co₂P, Zr₂Co, HfCo₂, FeGe, FeSi and Cr₃Si lay about 0.1 to 0.2 eV per atom above measured ones, but those of Pt's alloys with Cr or Fe (CrPt₃, FePt, FePt₃ and Fe₃Pt) lay about as far below."], "structure": {"cell": {"a": 13.1, "b": 8.351, "c": 6.907, "beta": 90.57}, "sites": [["La", "4i", 0.1091, 0, 0.6754], ["La", "4i", 0.3901, 0, 0.3438], ["La", "8j", 0.1282, 0.2432, 0.1665], ["Co", "2a", 0, 0, 0], ["Co", "4h", 0, 0.2644, 0.5], ["Rh", "4i", 0.2546, 0, 0.0089]], "relaxed_in": "r²SCAN", "before_relaxation": {"source": "a calculated one from the Alexandria database", "space_group": "C2/m", "cell": {"a": 13.147, "b": 8.329, "c": 6.932, "beta": 90.47}, "sites": [["La", "4i", 0.1118, 0, 0.6712], ["La", "4i", 0.3859, 0, 0.3418], ["La", "8j", 0.1254, 0.2444, 0.1671], ["Co", "2a", 0, 0, 0], ["Co", "4h", 0, 0.2611, 0.5], ["Rh", "4i", 0.2534, 0, 0.0065]]}}, "values": {"formation_energy_eV_per_atom": -0.206, "energy_above_hull_meV_per_atom": 120, "cohesive_energy_eV_per_atom": 4.55, "band_gap_eV": 0.0, "states_at_fermi_level_per_eV_per_atom": 0.67, "unenhanced_sommerfeld_coefficient_mJ_per_K2_per_mol_of_atoms": 1.57, "density_g_per_cm3": 6.57, "volume_Å3_per_atom": 29.06, "magnetic_order": "none", "dimensions_of_bonding": 3, "is_polar": false, "nearest_neighbours_Å": {"La–Co": 2.66, "La–Rh": 2.84}, "neighbours": {"La1": "3 Co (1 at 2.67 and 2 at 2.89 Å), 1 Rh at 2.97 Å and 11 La at 3.73 to 4.19 Å", "La2": "2 Co at 2.66 Å, 1 Rh at 2.90 Å and 11 La at 3.58 to 4.18 Å", "La3": "2 Rh at 2.84 and 2.91 Å, 2 Co at 2.87 Å and 11 La at 3.88 to 4.19 Å", "Co1": "6 La (2 at 2.67 and 4 at 2.87 Å) [octahedron]", "Co2": "6 La (2 at 2.66, 2 at 2.87 and 2 at 2.89 Å) [octahedron, angles 80 to 98°]", "Rh": "6 La at 2.84 to 2.97 Å"}, "shortest_distances_of_other_pairs_Å": {"Co–Rh": 3.33, "Co–Co": 3.93}, "lowest_mixture_of_other_formulas": [{"formula": "La7Rh3", "space_group": "P6_3mc", "share_of_atoms": 0.513, "formation_energy_eV_per_atom": -0.572, "structure_is_from": "the Materials Project"}, {"formula": "LaCo", "space_group": "P6_3/mmc", "share_of_atoms": 0.444, "formation_energy_eV_per_atom": -0.07, "structure_is_from": "our own calculations"}, {"formula": "La4Co", "space_group": "I4_1/amd", "share_of_atoms": 0.043, "formation_energy_eV_per_atom": -0.05, "structure_is_from": "Alexandria"}], "energy_above_that_mixture_meV_per_atom": 120}, "notes_on_the_results": {"notes": ["No lower state came from starting with parallel or opposed spins."]}, "run_times": {"relaxation_and_ground_state": ["The learned potential PET-OMat, first guess at the structure, which DFT may not use (13 atoms): 9 s on 4 vCPUs (AMD EPYC).", "r²SCAN single point (13 atoms, 30 k-points, spin-polarised): 62 s on 4 vCPUs (AMD EPYC).", "r²SCAN single point, 12 runs: from 12 s (13 atoms, 120 k-points, light settings) to 1.8 min (26 atoms, 72 k-points, spin-polarised, light settings) on 16 vCPUs, summing to 8.9 min.", "r²SCAN relaxation (13 atoms, 96 k-points, 6 steps): 26 s on 16 vCPUs (AMD EPYC).", "r²SCAN single point with band energies (13 atoms, 120 k-points, bands at 164 k-points): 40 s on 16 vCPUs (AMD EPYC).", "Together these used 2.7 vCPU-hours."]}}